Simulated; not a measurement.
{"material": "amorphous Ga₀.₈Hf₀.₂O₁.₃₇N₀.₁₅ on GaN", "family": "amorphous insulators on GaN and silicon carbide", "design": {"channel": "GaN", "host": "Ga", "guest": "Hf", "share": 0.2, "nitrogen": 0.1}, "what": "one periodic stack of amorphous Ga₀.₈Hf₀.₂O₁.₃₇N₀.₁₅ and GaN(0001), with two interfaces", "formula": "Ga160Hf10H18N128O77", "method": "Quenched from the melt with the learned potential PET-MAD, and partly relaxed in r²SCAN with the channel's inner planes held. The barriers use this stack's line-up, HSE06 edges for the channel, and dielectric-dependent PBE0 edges for the vibrating glass. The channel is two mirrored halves, whose backs are capped with hydrogen and face each other across a gap.", "check_against_measurements": {"summary": "Barriers for holes were compared with 18 photoemission values from three groups, mostly of simple oxides on GaN. A change of insulator within one group's values was 0.63 eV off, against 1.03 eV for predicting no change, but among the metal oxides alone it was hardly better than predicting no change. Barriers for electrons failed the same check (1.6 eV off, no better than no change), and oxynitrides, the interface's own dipole and the other properties are unchecked.", "properties": {"barrier for holes": {"bar": "missed, with an error in a change of 0.63 eV, where 0.5 was allowed and predicting no change gives 1.03", "least_change_taken_as_resolved": "0.65 eV"}}, "failed": {"barrier for electrons": "an error in a change of 1.63 eV, against a bar of 0.50 and 1.60 for predicting no change"}}, "known_limit": "Against 12 measured cases on GaN and SiC, ten of this method's conduction edges were within about 0.8 eV, as often high as low. MgO's was about 3 eV too low, and that of an oxide of Al and Ti 1.5 eV too high. So a change in the barrier for electrons between insulators was no better than predicting none.", "caveats": ["By our own rule, a cell is partly crystallised if its cations' strongest Bragg peak is over half a perfect crystal's. Glassy ones have 0.15 to 0.4 of it, and some lie between.", "The hybrid's gaps of these glasses can miss those of real films by about 2 eV either way. Silica's is 9.9 eV against a measured 8.9 (Afanas'ev and Stesmans, 2000), and MgO's barriers on GaN are 2.3 eV for holes and 0.1 for electrons, against a measured 1.2 and 2.8 (Supardan and colleagues, 2019)."], "against_photoemission": "This very pair wasn't compared. In the check's Ga₂O₃ on GaN, the insulator's conduction edge over the channel's valence edge is 0.38 eV below one group's measured value, and the barrier for holes is within 0.1 eV of one group's measured value. Nitrogen moves the valence edge, and this design may miss by another amount.", "quench_ps": 13.8, "partly_crystallised": false, "strongest_bragg_peak_of_the_cations": 0.219, "barriers_ev": {"electrons": 0.692, "holes": 0.663}, "r2scan_gap_at_one_k_point_ev": 1.7, "largest_force_left_ev_angstrom": 0.093, "structure_from_learned_potential": {"lattice_angstrom": [[9.567, 5.524, 0.0], [-9.567, 5.524, 0.0], [0.0, 0.0, 48.007]], "sites_fractional": [["Ga", 0.9901, 0.4896, 0.5869], ["Ga", 0.1643, 0.825, 0.5834], ["Ga", 0.9967, 0.99, 0.583], ["Ga", 0.1684, 0.332, 0.5841], ["Ga", 0.3312, 0.6633, 0.5833], ["Ga", 0.3321, 0.1634, 0.5803], ["Ga", 0.5001, 0.5005, 0.5852], ["Ga", 0.6687, 0.8494, 0.5855], ["Ga", 0.4969, 0.003, 0.5846], ["Ga", 0.6645, 0.3319, 0.5857], ["Ga", 0.8365, 0.6663, 0.5823], ["Ga", 0.8208, 0.142, 0.5862], ["N", 0.1596, 0.6555, 0.5716], ["N", 0.3268, 0.9953, 0.5703], ["N", 0.1642, 0.1614, 0.5714], ["N", 0.335, 0.4991, 0.5704], ["N", 0.4953, 0.8338, 0.5712], ["N", 0.4974, 0.332, 0.5716], ["N", 0.6665, 0.6726, 0.5731], ["N", 0.8398, 0.9956, 0.5681], ["N", 0.6684, 0.1679, 0.5714], ["N", 0.831, 0.4957, 0.5704], ["N", 0.003, 0.8294, 0.5694], ["N", 0.9926, 0.3221, 0.5743], ["Ga", 0.1651, 0.6644, 0.5306], ["Ga", 0.3328, 0.9986, 0.5297], ["Ga", 0.1653, 0.1657, 0.53], ["Ga", 0.3341, 0.5002, 0.5302], ["Ga", 0.5, 0.8336, 0.5306], ["Ga", 0.5011, 0.3344, 0.5302], ["Ga", 0.6668, 0.6686, 0.5313], ["Ga", 0.8339, 0.9998, 0.5291], ["Ga", 0.6677, 0.1674, 0.5309], ["Ga", 0.8335, 0.499, 0.5304], ["Ga", 0.0004, 0.8331, 0.5296], ["Ga", 0.9979, 0.3314, 0.5318], ["N", 0.0, 0.5, 0.517], ["N", 0.1667, 0.8333, 0.517], ["N", 0.0, 0.0, 0.517], ["N", 0.1667, 0.3333, 0.517], ["N", 0.3333, 0.6667, 0.517], ["N", 0.3333, 0.1667, 0.517], ["N", 0.5, 0.5, 0.517], ["N", 0.6667, 0.8333, 0.517], ["N", 0.5, 0.0, 0.517], ["N", 0.6667, 0.3333, 0.517], ["N", 0.8333, 0.6667, 0.517], ["N", 0.8333, 0.1667, 0.517], ["Ga", 0.0, 0.5, 0.4762], ["Ga", 0.1667, 0.8333, 0.4762], ["Ga", 0.0, 0.0, 0.4762], ["Ga", 0.1667, 0.3333, 0.4762], ["Ga", 0.3333, 0.6667, 0.4762], ["Ga", 0.3333, 0.1667, 0.4762], ["Ga", 0.5, 0.5, 0.4762], ["Ga", 0.6667, 0.8333, 0.4762], ["Ga", 0.5, 0.0, 0.4762], ["Ga", 0.6667, 0.3333, 0.4762], ["Ga", 0.8333, 0.6667, 0.4762], ["Ga", 0.8333, 0.1667, 0.4762], ["N", 0.1667, 0.6667, 0.4629], ["N", 0.3333, 1.0, 0.4629], ["N", 0.1667, 0.1667, 0.4629], ["N", 0.3333, 0.5, 0.4629], ["N", 0.5, 0.8333, 0.4629], ["N", 0.5, 0.3333, 0.4629], ["N", 0.6667, 0.6667, 0.4629], ["N", 0.8333, 1.0, 0.4629], ["N", 0.6667, 0.1667, 0.4629], ["N", 0.8333, 0.5, 0.4629], ["N", 0.0, 0.8333, 0.4629], ["N", 1.0, 0.3333, 0.4629], ["Ga", 0.1667, 0.6667, 0.4221], ["Ga", 0.3333, 1.0, 0.4221], ["Ga", 0.1667, 0.1667, 0.4221], ["Ga", 0.3333, 0.5, 0.4221], ["Ga", 0.5, 0.8333, 0.4221], ["Ga", 0.5, 0.3333, 0.4221], ["Ga", 0.6667, 0.6667, 0.4221], ["Ga", 0.8333, 1.0, 0.4221], ["Ga", 0.6667, 0.1667, 0.4221], ["Ga", 0.8333, 0.5, 0.4221], ["Ga", 0.0, 0.8333, 0.4221], ["Ga", 1.0, 0.3333, 0.4221], ["N", 0.0, 0.5, 0.4088], ["N", 0.1667, 0.8333, 0.4088], ["N", 0.0, 0.0, 0.4088], ["N", 0.1667, 0.3333, 0.4088], ["N", 0.3333, 0.6667, 0.4088], ["N", 0.3333, 0.1667, 0.4088], ["N", 0.5, 0.5, 0.4088], ["N", 0.6667, 0.8333, 0.4088], ["N", 0.5, 0.0, 0.4088], ["N", 0.6667, 0.3333, 0.4088], ["N", 0.8333, 0.6667, 0.4088], ["N", 0.8333, 0.1667, 0.4088], ["Ga", 0.0, 0.5, 0.368], ["Ga", 0.1667, 0.8333, 0.368], ["Ga", 0.0, 0.0, 0.368], ["Ga", 0.1667, 0.3333, 0.368], ["Ga", 0.3333, 0.6667, 0.368], ["Ga", 0.3333, 0.1667, 0.368], ["Ga", 0.5, 0.5, 0.368], ["Ga", 0.6667, 0.8333, 0.368], ["Ga", 0.5, 0.0, 0.368], ["Ga", 0.6667, 0.3333, 0.368], ["Ga", 0.8333, 0.6667, 0.368], ["Ga", 0.8333, 0.1667, 0.368], ["N", 0.1667, 0.6667, 0.3547], ["N", 0.3333, 1.0, 0.3547], ["N", 0.1667, 0.1667, 0.3547], ["N", 0.3333, 0.5, 0.3547], ["N", 0.5, 0.8333, 0.3547], ["N", 0.5, 0.3333, 0.3547], ["N", 0.6667, 0.6667, 0.3547], ["N", 0.8333, 1.0, 0.3547], ["N", 0.6667, 0.1667, 0.3547], ["N", 0.8333, 0.5, 0.3547], ["N", 0.0, 0.8333, 0.3547], ["N", 1.0, 0.3333, 0.3547], ["H", 0.3333, 1.0, 0.3335], ["H", 0.1667, 0.1667, 0.3335], ["H", 0.3333, 0.5, 0.3335], ["H", 0.5, 0.8333, 0.3335], ["H", 0.6667, 0.6667, 0.3335], ["H", 0.6667, 0.1667, 0.3335], ["H", 0.8333, 0.5, 0.3335], ["H", 0.0, 0.8333, 0.3335], ["H", 1.0, 0.3333, 0.3335], ["Ga", 0.0075, 0.5, 0.0001], ["Ga", 0.1713, 0.8329, 0.0008], ["Ga", 0.0067, 0.0028, 0.0042], ["Ga", 0.173, 0.333, 0.0013], ["Ga", 0.3379, 0.6655, 0.9969], ["Ga", 0.3392, 0.1647, 0.9998], ["Ga", 0.5044, 0.5, 0.0017], ["Ga", 0.6723, 0.8357, 0.0016], ["Ga", 0.5009, 0.995, 0.9997], ["Ga", 0.6756, 0.3349, 0.9966], ["Ga", 0.8446, 0.6726, 0.0014], ["Ga", 0.8397, 0.1675, 0.9996], ["N", 0.1728, 0.6669, 0.0129], ["N", 0.3378, 0.0001, 0.0136], ["N", 0.1764, 0.169, 0.0143], ["N", 0.3389, 0.5018, 0.0138], ["N", 0.5022, 0.8303, 0.0134], ["N", 0.5077, 0.3318, 0.0126], ["N", 0.673, 0.6678, 0.0132], ["N", 0.8374, 0.0028, 0.0145], ["N", 0.6702, 0.1663, 0.0113], ["N", 0.8389, 0.5006, 0.0126], ["N", 0.0068, 0.835, 0.0151], ["N", 0.0044, 0.3312, 0.0138], ["Ga", 0.168, 0.6665, 0.0536], ["Ga", 0.334, 0.0002, 0.0541], ["Ga", 0.169, 0.168, 0.0547], ["Ga", 0.3341, 0.5013, 0.0541], ["Ga", 0.4991, 0.8323, 0.0538], ["Ga", 0.5014, 0.3326, 0.0536], ["Ga", 0.6675, 0.6669, 0.0543], ["Ga", 0.8332, 0.0008, 0.0548], ["Ga", 0.667, 0.167, 0.0531], ["Ga", 0.8337, 0.4992, 0.0536], ["Ga", 0.001, 0.8329, 0.0551], ["Ga", 0.0003, 0.3328, 0.0542], ["N", 0.0, 0.5, 0.0674], ["N", 0.1667, 0.8333, 0.0674], ["N", 0.0, 0.0, 0.0674], ["N", 0.1667, 0.3333, 0.0674], ["N", 0.3333, 0.6667, 0.0674], ["N", 0.3333, 0.1667, 0.0674], ["N", 0.5, 0.5, 0.0674], ["N", 0.6667, 0.8333, 0.0674], ["N", 0.5, 0.0, 0.0674], ["N", 0.6667, 0.3333, 0.0674], ["N", 0.8333, 0.6667, 0.0674], ["N", 0.8333, 0.1667, 0.0674], ["Ga", 0.0, 0.5, 0.1082], ["Ga", 0.1667, 0.8333, 0.1082], ["Ga", 0.0, 0.0, 0.1082], ["Ga", 0.1667, 0.3333, 0.1082], ["Ga", 0.3333, 0.6667, 0.1082], ["Ga", 0.3333, 0.1667, 0.1082], ["Ga", 0.5, 0.5, 0.1082], ["Ga", 0.6667, 0.8333, 0.1082], ["Ga", 0.5, 0.0, 0.1082], ["Ga", 0.6667, 0.3333, 0.1082], ["Ga", 0.8333, 0.6667, 0.1082], ["Ga", 0.8333, 0.1667, 0.1082], ["N", 0.1667, 0.6667, 0.1215], ["N", 0.3333, 1.0, 0.1215], ["N", 0.1667, 0.1667, 0.1215], ["N", 0.3333, 0.5, 0.1215], ["N", 0.5, 0.8333, 0.1215], ["N", 0.5, 0.3333, 0.1215], ["N", 0.6667, 0.6667, 0.1215], ["N", 0.8333, 1.0, 0.1215], ["N", 0.6667, 0.1667, 0.1215], ["N", 0.8333, 0.5, 0.1215], ["N", 0.0, 0.8333, 0.1215], ["N", 1.0, 0.3333, 0.1215], ["Ga", 0.1667, 0.6667, 0.1623], ["Ga", 0.3333, 1.0, 0.1623], ["Ga", 0.1667, 0.1667, 0.1623], ["Ga", 0.3333, 0.5, 0.1623], ["Ga", 0.5, 0.8333, 0.1623], ["Ga", 0.5, 0.3333, 0.1623], ["Ga", 0.6667, 0.6667, 0.1623], ["Ga", 0.8333, 1.0, 0.1623], ["Ga", 0.6667, 0.1667, 0.1623], ["Ga", 0.8333, 0.5, 0.1623], ["Ga", 0.0, 0.8333, 0.1623], ["Ga", 1.0, 0.3333, 0.1623], ["N", 0.0, 0.5, 0.1756], ["N", 0.1667, 0.8333, 0.1756], ["N", 0.0, 0.0, 0.1756], ["N", 0.1667, 0.3333, 0.1756], ["N", 0.3333, 0.6667, 0.1756], ["N", 0.3333, 0.1667, 0.1756], ["N", 0.5, 0.5, 0.1756], ["N", 0.6667, 0.8333, 0.1756], ["N", 0.5, 0.0, 0.1756], ["N", 0.6667, 0.3333, 0.1756], ["N", 0.8333, 0.6667, 0.1756], ["N", 0.8333, 0.1667, 0.1756], ["Ga", 0.0, 0.5, 0.2164], ["Ga", 0.1667, 0.8333, 0.2164], ["Ga", 0.0, 0.0, 0.2164], ["Ga", 0.1667, 0.3333, 0.2164], ["Ga", 0.3333, 0.6667, 0.2164], ["Ga", 0.3333, 0.1667, 0.2164], ["Ga", 0.5, 0.5, 0.2164], ["Ga", 0.6667, 0.8333, 0.2164], ["Ga", 0.5, 0.0, 0.2164], ["Ga", 0.6667, 0.3333, 0.2164], ["Ga", 0.8333, 0.6667, 0.2164], ["Ga", 0.8333, 0.1667, 0.2164], ["N", 0.1667, 0.6667, 0.2297], ["N", 0.3333, 1.0, 0.2297], ["N", 0.1667, 0.1667, 0.2297], ["N", 0.3333, 0.5, 0.2297], ["N", 0.5, 0.8333, 0.2297], ["N", 0.5, 0.3333, 0.2297], ["N", 0.6667, 0.6667, 0.2297], ["N", 0.8333, 1.0, 0.2297], ["N", 0.6667, 0.1667, 0.2297], ["N", 0.8333, 0.5, 0.2297], ["N", 0.0, 0.8333, 0.2297], ["N", 1.0, 0.3333, 0.2297], ["H", 0.3333, 1.0, 0.251], ["H", 0.1667, 0.1667, 0.251], ["H", 0.3333, 0.5, 0.251], ["H", 0.5, 0.8333, 0.251], ["H", 0.6667, 0.6667, 0.251], ["H", 0.6667, 0.1667, 0.251], ["H", 0.8333, 0.5, 0.251], ["H", 0.0, 0.8333, 0.251], ["H", 1.0, 0.3333, 0.251], ["N", 0.0497, 0.9358, 0.8534], ["O", 0.2042, 0.343, 0.9632], ["O", 0.0459, 0.1137, 0.7023], ["O", 0.4612, 0.0479, 0.9145], ["O", 0.544, 0.0759, 0.7447], ["O", 0.1601, 0.6465, 0.6715], ["O", 0.6985, 0.3458, 0.7097], ["Ga", 0.9989, 0.6538, 0.6426], ["Ga", 0.0577, 0.9907, 0.8905], ["O", 0.9808, 0.3657, 0.6995], ["Ga", 0.5061, 0.8214, 0.9461], ["O", 0.6804, 0.8662, 0.9632], ["Ga", 0.8827, 0.3373, 0.9402], ["O", 0.4279, 0.4792, 0.7432], ["N", 0.2045, 0.5405, 0.7283], ["N", 0.7222, 0.993, 0.6157], ["Ga", 0.6685, 0.8209, 0.838], ["O", 0.6011, 0.3304, 0.7705], ["O", 0.7708, 0.4821, 0.8803], ["Ga", 0.2489, 0.7043, 0.7882], ["Ga", 0.1736, 0.486, 0.6898], ["Ga", 0.8319, 0.1565, 0.8276], ["Ga", 0.1516, 0.2168, 0.6507], ["Ga", 0.775, 0.5292, 0.7047], ["O", 0.6965, 0.7485, 0.6514], ["Hf", 0.64, 0.96, 0.7547], ["O", 0.8111, 0.8374, 0.8152], ["Hf", 0.8922, 0.1495, 0.6929], ["O", 0.134, 0.1803, 0.8775], ["O", 0.9658, 0.1467, 0.6522], ["O", 0.6644, 0.3735, 0.6225], ["O", 0.1062, 0.9007, 0.7279], ["O", 0.0398, 0.8043, 0.6687], ["O", 0.157, 0.8109, 0.6224], ["Ga", 0.1254, 0.1155, 0.8381], ["Ga", 0.3154, 0.9865, 0.9418], ["Ga", 0.7044, 0.5327, 0.9479], ["Ga", 0.5886, 0.7903, 0.6783], ["Ga", 0.6752, 0.2693, 0.7433], ["O", 0.3042, 0.8529, 0.7138], ["O", 0.8597, 0.3895, 0.76], ["O", 0.1607, 0.8515, 0.9628], ["Hf", 0.4286, 0.4608, 0.8318], ["Ga", 0.0006, 0.4598, 0.7339], ["O", 0.3782, 0.0662, 0.7897], ["Ga", 0.8981, 0.7715, 0.8417], ["Ga", 0.0113, 0.8668, 0.9449], ["O", 0.4765, 0.4671, 0.8694], ["Ga", 0.0027, 0.7422, 0.7503], ["N", 0.9016, 0.9236, 0.9168], ["N", 0.3483, 0.6569, 0.9574], ["O", 0.5122, 0.5084, 0.6246], ["O", 0.6614, 0.7831, 0.7621], ["Ga", 0.1511, 0.391, 0.8125], ["Ga", 0.122, 0.9421, 0.6411], ["Ga", 0.1285, 0.7812, 0.6988], ["O", 0.9761, 0.6193, 0.7195], ["O", 0.3473, 0.1615, 0.9596], ["O", 0.4027, 0.8053, 0.873], ["O", 0.5916, 0.1593, 0.8642], ["Hf", 0.361, 0.3403, 0.9399], ["N", 0.7125, 0.3613, 0.956], ["O", 0.5746, 0.4317, 0.8125], ["O", 0.6961, 0.9941, 0.8484], ["Ga", 0.8197, 0.8092, 0.7786], ["O", 0.9651, 0.4829, 0.6267], ["Ga", 0.6127, 0.478, 0.8896], ["O", 0.4806, 0.0454, 0.62], ["O", 0.4082, 0.8139, 0.7635], ["O", 0.0462, 0.4076, 0.9153], ["Ga", 0.3529, 0.7273, 0.7279], ["O", 0.5066, 0.3273, 0.9146], ["Ga", 0.7863, 0.3656, 0.6469], ["O", 0.8599, 0.6907, 0.9621], ["O", 0.2339, 0.383, 0.6709], ["Ga", 0.3335, 0.7426, 0.6531], ["Ga", 0.6145, 0.0421, 0.6414], ["Ga", 0.3346, 0.6758, 0.8456], ["O", 0.7533, 0.9599, 0.6777], ["O", 0.7914, 0.3127, 0.8226], ["O", 0.9988, 0.003, 0.9664], ["O", 0.97, 0.9765, 0.7649], ["O", 0.7363, 0.7504, 0.8657], ["O", 0.8431, 0.6578, 0.7703], ["Ga", 0.9622, 0.1319, 0.7786], ["Ga", 0.8308, 0.9535, 0.6422], ["O", 0.2646, 0.7522, 0.8231], ["Hf", 0.1284, 0.3542, 0.8821], ["O", 0.224, 0.3432, 0.62], ["O", 0.3095, 0.231, 0.8266], ["O", 0.1598, 0.5097, 0.7835], ["O", 0.4963, 0.6773, 0.828], ["Ga", 0.8529, 0.0071, 0.9469], ["O", 0.1608, 0.9609, 0.9179], ["O", 0.8045, 0.5298, 0.6657], ["O", 0.6129, 0.8752, 0.9116], ["O", 0.4663, 0.9615, 0.9618], ["O", 0.7484, 0.1995, 0.6607], ["O", 0.8538, 0.1681, 0.9595], ["O", 0.3257, 0.6423, 0.6216], ["O", 0.6709, 0.6148, 0.9171], ["O", 0.3082, 0.3935, 0.792], ["Ga", 0.7272, 0.7924, 0.9028], ["O", 0.4066, 0.6334, 0.6716], ["O", 0.0257, 0.4781, 0.9627], ["O", 0.5365, 0.7778, 0.7177], ["O", 0.0932, 0.2497, 0.7528], ["O", 0.5216, 0.4832, 0.9629], ["O", 0.9313, 0.2729, 0.8641], ["O", 0.2841, 0.4209, 0.9129], ["O", 0.1629, 0.7867, 0.769], ["Ga", 0.3549, 0.5026, 0.6412], ["Hf", 0.7759, 0.3182, 0.868], ["Ga", 0.1059, 0.0833, 0.7349], ["Ga", 0.6947, 0.5854, 0.6402], ["Ga", 0.5924, 0.2279, 0.9274], ["Hf", 0.7643, 0.4557, 0.7994], ["O", 0.8593, 0.6672, 0.6201], ["N", 0.2361, 0.474, 0.8472], ["Ga", 0.1922, 0.4941, 0.9431], ["Hf", 0.5505, 0.983, 0.8834], ["O", 0.2445, 0.1212, 0.6464], ["O", 0.4961, 0.8929, 0.664], ["Hf", 0.4034, 0.2533, 0.7865], ["O", 0.7857, 0.0815, 0.7293], ["O", 0.2885, 0.1467, 0.7494], ["O", 0.7126, 0.6471, 0.712], ["O", 0.9788, 0.9524, 0.6213], ["O", 0.8653, 0.6096, 0.8256], ["Ga", 0.5799, 0.64, 0.7349], ["N", 0.0184, 0.1939, 0.816], ["Ga", 0.2529, 0.4341, 0.756], ["O", 0.752, 0.2414, 0.91], ["O", 0.7697, 0.0673, 0.7871], ["Hf", 0.3251, 0.9791, 0.7528]]}, "structure_after_r2scan": {"lattice_angstrom": [[9.567, 5.524, 0.0], [-9.567, 5.524, 0.0], [0.0, 0.0, 48.007]], "sites_fractional": [["Ga", 0.9881, 0.4909, 0.5872], ["Ga", 0.1628, 0.8274, 0.5834], ["Ga", 0.9949, 0.9921, 0.583], ["Ga", 0.1673, 0.3312, 0.5856], ["Ga", 0.3278, 0.6629, 0.5835], ["Ga", 0.3325, 0.1648, 0.5801], ["Ga", 0.4984, 0.5014, 0.5857], ["Ga", 0.6664, 0.8519, 0.5858], ["Ga", 0.4951, 0.0046, 0.5842], ["Ga", 0.6629, 0.3326, 0.5851], ["Ga", 0.8341, 0.6671, 0.5822], ["Ga", 0.8186, 0.1444, 0.5863], ["N", 0.1573, 0.6572, 0.5718], ["N", 0.3251, 0.9959, 0.5698], ["N", 0.1636, 0.1624, 0.5715], ["N", 0.3323, 0.4985, 0.5709], ["N", 0.4925, 0.8338, 0.5714], ["N", 0.4964, 0.3342, 0.5713], ["N", 0.6645, 0.6738, 0.5731], ["N", 0.8372, 0.9969, 0.5683], ["N", 0.6667, 0.1686, 0.5709], ["N", 0.8303, 0.4973, 0.5704], ["N", 0.001, 0.8311, 0.5696], ["N", 0.9924, 0.3239, 0.5748], ["Ga", 0.1646, 0.6646, 0.5308], ["Ga", 0.3325, 0.9987, 0.5295], ["Ga", 0.1652, 0.1661, 0.5302], ["Ga", 0.3337, 0.4998, 0.5306], ["Ga", 0.4995, 0.8335, 0.5307], ["Ga", 0.501, 0.3347, 0.5302], ["Ga", 0.6663, 0.6687, 0.5314], ["Ga", 0.8337, 0.9998, 0.5293], ["Ga", 0.6676, 0.1676, 0.5307], ["Ga", 0.8336, 0.4993, 0.5304], ["Ga", 0.0003, 0.8334, 0.5297], ["Ga", 0.998, 0.3316, 0.5321], ["N", 0.0, 0.5, 0.517], ["N", 0.1667, 0.8333, 0.517], ["N", 0.0, 0.0, 0.517], ["N", 0.1667, 0.3333, 0.517], ["N", 0.3333, 0.6667, 0.517], ["N", 0.3333, 0.1667, 0.517], ["N", 0.5, 0.5, 0.517], ["N", 0.6667, 0.8333, 0.517], ["N", 0.5, 0.0, 0.517], ["N", 0.6667, 0.3333, 0.517], ["N", 0.8333, 0.6667, 0.517], ["N", 0.8333, 0.1667, 0.517], ["Ga", 0.0, 0.5, 0.4762], ["Ga", 0.1667, 0.8333, 0.4762], ["Ga", 0.0, 0.0, 0.4762], ["Ga", 0.1667, 0.3333, 0.4762], ["Ga", 0.3333, 0.6667, 0.4762], ["Ga", 0.3333, 0.1667, 0.4762], ["Ga", 0.5, 0.5, 0.4762], ["Ga", 0.6667, 0.8333, 0.4762], ["Ga", 0.5, 0.0, 0.4762], ["Ga", 0.6667, 0.3333, 0.4762], ["Ga", 0.8333, 0.6667, 0.4762], ["Ga", 0.8333, 0.1667, 0.4762], ["N", 0.1667, 0.6667, 0.4629], ["N", 0.3333, 1.0, 0.4629], ["N", 0.1667, 0.1667, 0.4629], ["N", 0.3333, 0.5, 0.4629], ["N", 0.5, 0.8333, 0.4629], ["N", 0.5, 0.3333, 0.4629], ["N", 0.6667, 0.6667, 0.4629], ["N", 0.8333, 1.0, 0.4629], ["N", 0.6667, 0.1667, 0.4629], ["N", 0.8333, 0.5, 0.4629], ["N", 0.0, 0.8333, 0.4629], ["N", 1.0, 0.3333, 0.4629], ["Ga", 0.1667, 0.6667, 0.4221], ["Ga", 0.3333, 1.0, 0.4221], ["Ga", 0.1667, 0.1667, 0.4221], ["Ga", 0.3333, 0.5, 0.4221], ["Ga", 0.5, 0.8333, 0.4221], ["Ga", 0.5, 0.3333, 0.4221], ["Ga", 0.6667, 0.6667, 0.4221], ["Ga", 0.8333, 1.0, 0.4221], ["Ga", 0.6667, 0.1667, 0.4221], ["Ga", 0.8333, 0.5, 0.4221], ["Ga", 0.0, 0.8333, 0.4221], ["Ga", 1.0, 0.3333, 0.4221], ["N", 0.0, 0.5, 0.4088], ["N", 0.1667, 0.8333, 0.4088], ["N", 0.0, 0.0, 0.4088], ["N", 0.1667, 0.3333, 0.4088], ["N", 0.3333, 0.6667, 0.4088], ["N", 0.3333, 0.1667, 0.4088], ["N", 0.5, 0.5, 0.4088], ["N", 0.6667, 0.8333, 0.4088], ["N", 0.5, 0.0, 0.4088], ["N", 0.6667, 0.3333, 0.4088], ["N", 0.8333, 0.6667, 0.4088], ["N", 0.8333, 0.1667, 0.4088], ["Ga", 0.0, 0.5, 0.368], ["Ga", 0.1667, 0.8333, 0.368], ["Ga", 0.0, 0.0, 0.368], ["Ga", 0.1667, 0.3333, 0.368], ["Ga", 0.3333, 0.6667, 0.368], ["Ga", 0.3333, 0.1667, 0.368], ["Ga", 0.5, 0.5, 0.368], ["Ga", 0.6667, 0.8333, 0.368], ["Ga", 0.5, 0.0, 0.368], ["Ga", 0.6667, 0.3333, 0.368], ["Ga", 0.8333, 0.6667, 0.368], ["Ga", 0.8333, 0.1667, 0.368], ["N", 0.1667, 0.6667, 0.3547], ["N", 0.3333, 1.0, 0.3547], ["N", 0.1667, 0.1667, 0.3547], ["N", 0.3333, 0.5, 0.3547], ["N", 0.5, 0.8333, 0.3547], ["N", 0.5, 0.3333, 0.3547], ["N", 0.6667, 0.6667, 0.3547], ["N", 0.8333, 1.0, 0.3547], ["N", 0.6667, 0.1667, 0.3547], ["N", 0.8333, 0.5, 0.3547], ["N", 0.0, 0.8333, 0.3547], ["N", 1.0, 0.3333, 0.3547], ["H", 0.3333, 1.0, 0.3335], ["H", 0.1667, 0.1667, 0.3335], ["H", 0.3333, 0.5, 0.3335], ["H", 0.5, 0.8333, 0.3335], ["H", 0.6667, 0.6667, 0.3335], ["H", 0.6667, 0.1667, 0.3335], ["H", 0.8333, 0.5, 0.3335], ["H", 0.0, 0.8333, 0.3335], ["H", 1.0, 0.3333, 0.3335], ["Ga", 0.0048, 0.5021, 0.0004], ["Ga", 0.1688, 0.8356, 0.0004], ["Ga", 0.0037, 0.0045, 0.004], ["Ga", 0.17, 0.3352, 0.0014], ["Ga", 0.3352, 0.6677, 0.9969], ["Ga", 0.3365, 0.1676, 0.9995], ["Ga", 0.5016, 0.5021, 0.0018], ["Ga", 0.6693, 0.8381, 0.0013], ["Ga", 0.4982, 0.9978, 0.9995], ["Ga", 0.6727, 0.338, 0.9966], ["Ga", 0.8422, 0.6745, 0.001], ["Ga", 0.8374, 0.1703, 0.9994], ["N", 0.1706, 0.6698, 0.0129], ["N", 0.3354, 0.0028, 0.0135], ["N", 0.1737, 0.1708, 0.0142], ["N", 0.3366, 0.5041, 0.0138], ["N", 0.4998, 0.8329, 0.0134], ["N", 0.505, 0.3339, 0.0127], ["N", 0.6711, 0.6704, 0.013], ["N", 0.8347, 0.0049, 0.0145], ["N", 0.6681, 0.169, 0.0113], ["N", 0.8366, 0.503, 0.0127], ["N", 0.0043, 0.8368, 0.0149], ["N", 0.0021, 0.3332, 0.0139], ["Ga", 0.1679, 0.6671, 0.0535], ["Ga", 0.3336, 0.0005, 0.054], ["Ga", 0.1688, 0.1681, 0.0545], ["Ga", 0.3338, 0.5015, 0.0541], ["Ga", 0.4988, 0.8326, 0.0537], ["Ga", 0.501, 0.3327, 0.0535], ["Ga", 0.6674, 0.6674, 0.0541], ["Ga", 0.8328, 0.0011, 0.0547], ["Ga", 0.6667, 0.1672, 0.053], ["Ga", 0.8334, 0.4997, 0.0536], ["Ga", 0.0007, 0.8331, 0.0549], ["Ga", 0.0, 0.3329, 0.0542], ["N", 0.0, 0.5, 0.0674], ["N", 0.1667, 0.8333, 0.0674], ["N", 0.0, 0.0, 0.0674], ["N", 0.1667, 0.3333, 0.0674], ["N", 0.3333, 0.6667, 0.0674], ["N", 0.3333, 0.1667, 0.0674], ["N", 0.5, 0.5, 0.0674], ["N", 0.6667, 0.8333, 0.0674], ["N", 0.5, 0.0, 0.0674], ["N", 0.6667, 0.3333, 0.0674], ["N", 0.8333, 0.6667, 0.0674], ["N", 0.8333, 0.1667, 0.0674], ["Ga", 0.0, 0.5, 0.1082], ["Ga", 0.1667, 0.8333, 0.1082], ["Ga", 0.0, 0.0, 0.1082], ["Ga", 0.1667, 0.3333, 0.1082], ["Ga", 0.3333, 0.6667, 0.1082], ["Ga", 0.3333, 0.1667, 0.1082], ["Ga", 0.5, 0.5, 0.1082], ["Ga", 0.6667, 0.8333, 0.1082], ["Ga", 0.5, 0.0, 0.1082], ["Ga", 0.6667, 0.3333, 0.1082], ["Ga", 0.8333, 0.6667, 0.1082], ["Ga", 0.8333, 0.1667, 0.1082], ["N", 0.1667, 0.6667, 0.1215], ["N", 0.3333, 1.0, 0.1215], ["N", 0.1667, 0.1667, 0.1215], ["N", 0.3333, 0.5, 0.1215], ["N", 0.5, 0.8333, 0.1215], ["N", 0.5, 0.3333, 0.1215], ["N", 0.6667, 0.6667, 0.1215], ["N", 0.8333, 1.0, 0.1215], ["N", 0.6667, 0.1667, 0.1215], ["N", 0.8333, 0.5, 0.1215], ["N", 0.0, 0.8333, 0.1215], ["N", 1.0, 0.3333, 0.1215], ["Ga", 0.1667, 0.6667, 0.1623], ["Ga", 0.3333, 1.0, 0.1623], ["Ga", 0.1667, 0.1667, 0.1623], ["Ga", 0.3333, 0.5, 0.1623], ["Ga", 0.5, 0.8333, 0.1623], ["Ga", 0.5, 0.3333, 0.1623], ["Ga", 0.6667, 0.6667, 0.1623], ["Ga", 0.8333, 1.0, 0.1623], ["Ga", 0.6667, 0.1667, 0.1623], ["Ga", 0.8333, 0.5, 0.1623], ["Ga", 0.0, 0.8333, 0.1623], ["Ga", 1.0, 0.3333, 0.1623], ["N", 0.0, 0.5, 0.1756], ["N", 0.1667, 0.8333, 0.1756], ["N", 0.0, 0.0, 0.1756], ["N", 0.1667, 0.3333, 0.1756], ["N", 0.3333, 0.6667, 0.1756], ["N", 0.3333, 0.1667, 0.1756], ["N", 0.5, 0.5, 0.1756], ["N", 0.6667, 0.8333, 0.1756], ["N", 0.5, 0.0, 0.1756], ["N", 0.6667, 0.3333, 0.1756], ["N", 0.8333, 0.6667, 0.1756], ["N", 0.8333, 0.1667, 0.1756], ["Ga", 0.0, 0.5, 0.2164], ["Ga", 0.1667, 0.8333, 0.2164], ["Ga", 0.0, 0.0, 0.2164], ["Ga", 0.1667, 0.3333, 0.2164], ["Ga", 0.3333, 0.6667, 0.2164], ["Ga", 0.3333, 0.1667, 0.2164], ["Ga", 0.5, 0.5, 0.2164], ["Ga", 0.6667, 0.8333, 0.2164], ["Ga", 0.5, 0.0, 0.2164], ["Ga", 0.6667, 0.3333, 0.2164], ["Ga", 0.8333, 0.6667, 0.2164], ["Ga", 0.8333, 0.1667, 0.2164], ["N", 0.1667, 0.6667, 0.2297], ["N", 0.3333, 1.0, 0.2297], ["N", 0.1667, 0.1667, 0.2297], ["N", 0.3333, 0.5, 0.2297], ["N", 0.5, 0.8333, 0.2297], ["N", 0.5, 0.3333, 0.2297], ["N", 0.6667, 0.6667, 0.2297], ["N", 0.8333, 1.0, 0.2297], ["N", 0.6667, 0.1667, 0.2297], ["N", 0.8333, 0.5, 0.2297], ["N", 0.0, 0.8333, 0.2297], ["N", 1.0, 0.3333, 0.2297], ["H", 0.3333, 1.0, 0.251], ["H", 0.1667, 0.1667, 0.251], ["H", 0.3333, 0.5, 0.251], ["H", 0.5, 0.8333, 0.251], ["H", 0.6667, 0.6667, 0.251], ["H", 0.6667, 0.1667, 0.251], ["H", 0.8333, 0.5, 0.251], ["H", 0.0, 0.8333, 0.251], ["H", 1.0, 0.3333, 0.251], ["N", 0.0351, 0.9411, 0.8531], ["O", 0.1982, 0.3474, 0.9635], ["O", 0.0352, 0.1329, 0.7014], ["O", 0.4504, 0.0553, 0.9144], ["O", 0.5247, 0.0857, 0.7445], ["O", 0.1505, 0.6528, 0.6709], ["O", 0.6783, 0.3582, 0.7099], ["Ga", 0.9965, 0.6602, 0.6422], ["Ga", 0.0458, 0.9962, 0.8902], ["O", 0.9591, 0.3765, 0.6992], ["Ga", 0.4978, 0.8277, 0.9458], ["O", 0.6727, 0.8717, 0.9631], ["Ga", 0.8745, 0.3432, 0.9401], ["O", 0.4083, 0.4937, 0.7423], ["N", 0.1846, 0.5509, 0.728], ["N", 0.7161, 0.9992, 0.6157], ["Ga", 0.6534, 0.8285, 0.838], ["O", 0.5811, 0.3377, 0.7705], ["O", 0.7621, 0.493, 0.8802], ["Ga", 0.2306, 0.7128, 0.7874], ["Ga", 0.1514, 0.492, 0.6898], ["Ga", 0.8175, 0.1654, 0.8275], ["Ga", 0.1395, 0.2188, 0.6548], ["Ga", 0.757, 0.5409, 0.7039], ["O", 0.6949, 0.7622, 0.6506], ["Hf", 0.6213, 0.9705, 0.7539], ["O", 0.7952, 0.8459, 0.815], ["Hf", 0.8731, 0.1606, 0.6922], ["O", 0.1152, 0.1848, 0.8774], ["O", 0.9548, 0.1577, 0.6518], ["O", 0.657, 0.3705, 0.6215], ["O", 0.0871, 0.9121, 0.7273], ["O", 0.0248, 0.8067, 0.668], ["O", 0.1535, 0.8191, 0.6225], ["Ga", 0.107, 0.1215, 0.838], ["Ga", 0.3059, 0.9934, 0.9413], ["Ga", 0.6954, 0.5369, 0.9474], ["Ga", 0.5817, 0.7978, 0.6779], ["Ga", 0.6553, 0.2789, 0.7431], ["O", 0.2865, 0.8628, 0.7136], ["O", 0.8413, 0.4021, 0.7598], ["O", 0.1545, 0.8584, 0.9626], ["Hf", 0.4145, 0.4694, 0.8319], ["Ga", 0.9815, 0.4726, 0.7334], ["O", 0.3577, 0.0713, 0.7896], ["Ga", 0.8824, 0.7787, 0.8411], ["Ga", 0.002, 0.87, 0.9443], ["O", 0.464, 0.4745, 0.8695], ["Ga", 0.983, 0.7532, 0.7498], ["N", 0.8907, 0.9274, 0.9167], ["N", 0.3415, 0.6617, 0.9574], ["O", 0.5097, 0.5163, 0.6251], ["O", 0.6424, 0.7934, 0.7619], ["Ga", 0.136, 0.3981, 0.8121], ["Ga", 0.1157, 0.9487, 0.6414], ["Ga", 0.1119, 0.7938, 0.6989], ["O", 0.9573, 0.6309, 0.7189], ["O", 0.3398, 0.1677, 0.9595], ["O", 0.3895, 0.8129, 0.8723], ["O", 0.5792, 0.1688, 0.8645], ["Hf", 0.3541, 0.3475, 0.9396], ["N", 0.705, 0.3659, 0.9559], ["O", 0.5582, 0.4371, 0.813], ["O", 0.6833, 0.0025, 0.8486], ["Ga", 0.8007, 0.8192, 0.7782], ["O", 0.9581, 0.4868, 0.6271], ["Ga", 0.6028, 0.4882, 0.8891], ["O", 0.4752, 0.0541, 0.6189], ["O", 0.3894, 0.8235, 0.763], ["O", 0.0367, 0.4157, 0.9153], ["Ga", 0.3355, 0.7368, 0.7272], ["O", 0.5015, 0.3369, 0.9147], ["Ga", 0.7773, 0.3725, 0.647], ["O", 0.8536, 0.6931, 0.9617], ["O", 0.218, 0.3938, 0.6715], ["Ga", 0.3254, 0.7425, 0.6528], ["Ga", 0.6056, 0.0485, 0.641], ["Ga", 0.318, 0.6828, 0.8449], ["O", 0.7434, 0.9678, 0.6779], ["O", 0.7767, 0.3213, 0.8225], ["O", 0.9892, 0.004, 0.9664], ["O", 0.9513, 0.9862, 0.7643], ["O", 0.7214, 0.7567, 0.8655], ["O", 0.8228, 0.6676, 0.7696], ["Ga", 0.9435, 0.1408, 0.7783], ["Ga", 0.8261, 0.9646, 0.6423], ["O", 0.2448, 0.7569, 0.8225], ["Hf", 0.1151, 0.3609, 0.8819], ["O", 0.2233, 0.3365, 0.6214], ["O", 0.2913, 0.2391, 0.8271], ["O", 0.1436, 0.5176, 0.7833], ["O", 0.4814, 0.6853, 0.8281], ["Ga", 0.8451, 0.0115, 0.9468], ["O", 0.1507, 0.9666, 0.9175], ["O", 0.7895, 0.5345, 0.6654], ["O", 0.6009, 0.8822, 0.9111], ["O", 0.4601, 0.9669, 0.9617], ["O", 0.7362, 0.205, 0.6614], ["O", 0.8487, 0.1737, 0.9594], ["O", 0.3108, 0.6373, 0.6216], ["O", 0.6596, 0.622, 0.9173], ["O", 0.2925, 0.4011, 0.7917], ["Ga", 0.7151, 0.7991, 0.9027], ["O", 0.4058, 0.6397, 0.6707], ["O", 0.019, 0.4802, 0.9631], ["O", 0.5204, 0.7914, 0.7172], ["O", 0.0755, 0.2588, 0.7526], ["O", 0.5145, 0.4873, 0.9631], ["O", 0.9188, 0.2819, 0.8639], ["O", 0.2727, 0.4244, 0.9129], ["O", 0.1426, 0.7945, 0.7684], ["Ga", 0.3464, 0.5023, 0.6416], ["Hf", 0.7636, 0.3273, 0.8677], ["Ga", 0.0891, 0.0967, 0.7345], ["Ga", 0.6924, 0.6002, 0.6404], ["Ga", 0.5847, 0.2348, 0.9271], ["Hf", 0.7473, 0.4626, 0.7988], ["O", 0.8557, 0.673, 0.62], ["N", 0.2205, 0.4809, 0.8469], ["Ga", 0.185, 0.4986, 0.943], ["Hf", 0.5374, 0.99, 0.8828], ["O", 0.2303, 0.1206, 0.653], ["O", 0.4859, 0.8967, 0.6628], ["Hf", 0.3842, 0.2591, 0.7871], ["O", 0.7675, 0.0941, 0.7286], ["O", 0.2694, 0.1561, 0.7498], ["O", 0.6907, 0.657, 0.7104], ["O", 0.9765, 0.9631, 0.6215], ["O", 0.8484, 0.6168, 0.8247], ["Ga", 0.5612, 0.6528, 0.7341], ["N", 0.0018, 0.2008, 0.8157], ["Ga", 0.2342, 0.4445, 0.7558], ["O", 0.7436, 0.2494, 0.9096], ["O", 0.751, 0.0749, 0.7866], ["Hf", 0.3055, 0.9881, 0.7525]]}, "definitions": "The barrier for holes is the channel's valence edge less the insulator's, and that for electrons is the insulator's conduction edge less the channel's. By our own rule, the glass's valence edge passes over one filled level for every 20 anions, which in oxides usually puts it 0.2 to 0.7 eV under the highest, and with nitrogen can put it further. Its conduction edge passes over up to as many empty levels that are spread over fewer than ten atoms.", "run_times": ["r²SCAN and HSE06 on the channel's crystal (4 atoms): 11 s on 16 vCPUs (Intel Xeon).", "melt, quench and vibrations of the glass with PET-MAD, 6 runs (116 atoms): 2,248 to 2,426 s each on 4 vCPUs (AMD EPYC).", "r²SCAN relaxation of the glass in the DFT code, 6 runs (116 atoms): 146 to 1,427 s each on 16 vCPUs (AMD EPYC, Intel Xeon).", "levels of the glass in the DFT code, once with HSE06 and twice with dielectric-dependent PBE0, 6 runs (116 atoms): 472 to 779 s each on 16 vCPUs (AMD EPYC, Intel Xeon).", "melt and quench of the insulator on the channel with PET-MAD, 10 runs (303 atoms): 1,149 to 3,155 s each on 16 vCPUs (AMD EPYC, Intel Xeon).", "r²SCAN relaxation of the stack in the DFT code, 10 runs (393 atoms): 376 to 1,009 s each on 16 vCPUs (AMD EPYC, Intel Xeon)."]}